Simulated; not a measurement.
{"material": "amorphous SiO₂/largely crystalline HfO₂ with an oxide layer of 75% Dy and 25% Ti", "family": "dipole layers between amorphous silica and largely crystalline hafnia", "design": {"dopant": "Dy", "codopant": "Ti", "share": 25}, "added_cations_1e14_per_cm2": {"Dy": 5.44, "Ti": 1.81}, "method": "Learned potentials made this structure. NEP89 quenched the two films, and PET-MAD relaxed them, and then, with every mass set to 25 u, melted the middle of the stack at 5000 K, held it at 3200 K for 4.5 ps, cooled it to 1400 K in 9 ps and then to 100 K, and relaxed it. r²SCAN in our DFT code at 500 eV (PAW, Γ point, dipole correction) then relaxed it for up to 12 steps, towards 0.12 eV/Å. Atoms tagged 0 stayed where the potentials put them, and those tagged 2 moved as one body. The undoped stacks' and crystalline oxides' values were calculated beforehand in our DFT code, with the same PAW files. A threshold shift is the vacuum step of a blank, which is the same stack with a layer of HfO₂, less this stack's. The learned potential is poor for open 4f shells, so it melted Y in place of Dy, and only the DFT relaxation tells the two apart. There Dy is trivalent, with its 4f electrons held in the core, so their levels are left out of the gap.", "check_against_measurements": "This method missed its check: for six elements, differences between mean shifts were 0.32 V off, where 0.25 was allowed and predicting no change gives 0.44. That supports a large change's direction, and not its size. The other quantities are unchecked. Measured with Dy alone, in other stacks: about −0.25 V from a 1 nm cap, of which an unknown share reached the interface (Van Elshocht et al., Journal of Vacuum Science and Technology B 27, 209, 2009). Measured with Ti alone, in other stacks: about +0.25 V for 1 nm of its oxide (Maeng et al., Applied Physics Letters 96, 082905, 2010).", "limits": "There is no silicon channel, gate metal or fixed charge, and the layer was put at the interface by hand. The potentials have no explicit long-range electrostatics. PET-MAD's energies favour large dipoles more than r²SCAN's do, so it probably exaggerates differences between layers. The slab's free faces can set its gap. The melt's height is fixed by an assumed volume for each oxide, which the added thickness mostly repeats.", "note": "This is one small glass. Its step scatters from glass to glass by 0.6 to 1.2 V, depending on the layer, so only the mean of many is a prediction. A state's shares are as our DFT code divides it among the atoms, and another division would give other shares.", "caution": "Some of these results are doubtful; see the notes after them.", "zero_of_the_shifts": "The blank only adds HfO₂ to HfO₂, which should shift nothing, yet its vacuum step lies 0.26 ± 0.05 V from that of the stack with no layer, for an unknown cause. So the zero of these shifts is unsure by about that much, and those from the blank were mostly more negative than the measured ones. This layer's mean shift is negative from the blank and positive from the stack with no layer, so the calculation doesn't show which way it moves a threshold.", "threshold_shift_of_all_cells_V": {"mean": -0.188, "standard_error": 0.069, "cells": 127, "mean_from_the_stack_with_no_layer": 0.077}, "r2SCAN": {"vacuum_step_hafnia_less_silica_eV": -1.266, "slab_gap_eV": 3.189, "highest_filled_state_shares": {"Si": 0.02, "O": 0.95, "Hf": 0.03, "Dy": 0.01, "Ti": 0.0}, "lowest_empty_state_shares": {"Si": 0.01, "O": 0.2, "Hf": 0.01, "Dy": 0.02, "Ti": 0.76}, "threshold_shift_V": -0.427, "largest_force_left_eV_per_angstrom": 0.096, "dopants": {"Dy": {"effective_coordination_number": 5.1, "oxygen_bond_angstrom": 2.266, "share_of_its_oxygens_on_Si": 0.64, "share_of_its_oxygens_on_Hf": 0.43}, "Ti": {"effective_coordination_number": 4.48, "oxygen_bond_angstrom": 1.863, "share_of_its_oxygens_on_Si": 0.56, "share_of_its_oxygens_on_Hf": 0.33}}, "Si_O_Si_bridges": 38, "oxygens_on_one_Si": 21, "O_O_bonds": 0}, "structure_from_the_learned_potentials": {"cell_angstrom": [10.5, 10.5, 29.0], "elements": "Si O O O O O Si O O O O O Si Si O Si O O O Si O O O Si O Si Si Si O O Si Si O Si Si Si O O O Si Si O Si O O Si O O O O O Si O Si O O O O Si O Si O Si O O O O O O O O O O O O O O O Hf Hf O O O O O Hf Hf Hf Hf O O O O O O O Hf O Hf Hf O Hf O Hf Hf O O O O O Hf O O O O O O Hf O O O Hf O O Hf Hf O Hf O O Hf O Hf Hf O Hf O O O O O O Hf Hf O O Dy O Ti O O Ti Dy O Dy Dy O O O Dy O O O Dy O", "tags": "110111110011111110000100100001110110001000001000001010101010001011100111111222121221212111212211212222212221112112122112121111122212212211122211111111111111111111111", "positions_angstrom": [[10.448, 1.171, 11.692], [2.684, 5.775, 10.452], [5.498, 1.942, 7.727], [3.921, 5.68, 12.921], [8.947, 0.935, 12.305], [3.61, 8.057, 9.914], [2.614, 6.876, 9.325], [3.294, 0.062, 18.182], [8.62, 5.064, 6.627], [3.021, 6.167, 7.933], [3.326, 1.157, 12.298], [7.785, 5.358, 11.906], [5.226, 8.139, 10.492], [10.171, 2.237, 16.809], [5.873, 6.66, 10.674], [4.996, 6.916, 16.558], [3.464, 3.567, 11.43], [2.45, 4.68, 5.724], [6.457, 4.384, 7.956], [3.416, 8.642, 6.188], [3.221, 0.674, 7.367], [8.078, 5.862, 9.263], [1.993, 8.897, 6.984], [6.089, 3.212, 6.904], [7.786, 6.615, 14.352], [8.752, 9.887, 7.249], [2.376, 6.126, 6.418], [6.188, 8.374, 7.739], [5.011, 3.895, 5.901], [3.927, 1.538, 9.852], [0.468, 5.991, 13.45], [4.256, 2.164, 11.362], [9.232, 0.253, 5.949], [7.526, 6.42, 10.71], [8.07, 5.244, 13.518], [0.744, 7.982, 7.51], [3.233, 3.182, 7.719], [9.786, 8.64, 7.421], [1.162, 7.591, 9.062], [7.53, 5.58, 7.743], [8.826, 3.444, 6.528], [0.48, 1.343, 7.567], [0.002, 1.269, 6.007], [3.533, 9.895, 5.158], [0.115, 7.545, 13.096], [3.462, 3.5, 6.12], [7.404, 2.807, 6.057], [4.726, 8.61, 7.121], [8.807, 0.345, 8.568], [3.287, 2.171, 5.213], [0.751, 3.197, 16.172], [3.953, 1.818, 8.268], [0.586, 10.135, 11.587], [2.821, 0.724, 5.76], [1.414, 5.108, 12.476], [9.991, 2.781, 5.6], [5.744, 2.12, 11.863], [9.069, 2.975, 8.07], [2.892, 4.997, 11.842], [6.768, 6.92, 7.321], [9.789, 1.638, 8.627], [0.836, 6.633, 6.58], [2.31, 1.689, 13.594], [7.237, 9.408, 7.075], [4.998, 9.12, 11.714], [10.343, 1.807, 10.159], [0.928, 2.012, 12.714], [3.229, 7.18, 5.507], [1.272, 0.677, 5.246], [8.211, 7.827, 11.05], [9.701, 5.042, 13.663], [6.087, 8.78, 9.281], [9.365, 5.325, 20.174], [6.239, 3.261, 17.8], [6.121, 0.19, 17.882], [9.988, 5.352, 23.793], [1.931, 5.358, 23.832], [7.499, 3.609, 22.024], [7.503, 8.948, 18.449], [0.783, 0.102, 23.413], [3.716, 5.698, 15.923], [10.025, 3.601, 21.836], [1.932, 8.851, 23.833], [9.988, 9.73, 14.436], [4.733, 5.364, 23.774], [10.109, 0.232, 19.653], [3.363, 8.856, 22.298], [7.385, 1.84, 18.484], [10.13, 3.505, 19.757], [1.14, 6.816, 18.548], [4.734, 1.863, 23.776], [1.246, 3.878, 18.726], [10.025, 7.103, 21.836], [4.774, 7.108, 21.816], [9.19, 2.966, 17.956], [3.539, 1.852, 20.13], [8.616, 5.359, 22.32], [6.124, 5.324, 19.607], [8.616, 1.859, 22.32], [0.783, 7.104, 23.415], [7.501, 7.111, 22.025], [6.024, 0.112, 23.408], [4.733, 8.861, 23.772], [1.285, 8.893, 14.625], [0.785, 3.603, 23.415], [2.245, 0.104, 22.015], [4.773, 3.607, 21.82], [4.075, 7.239, 17.944], [8.642, 0.148, 18.163], [3.508, 8.794, 20.134], [6.026, 3.61, 23.408], [8.734, 1.887, 20.179], [6.232, 8.107, 16.97], [7.173, 5.361, 23.837], [8.328, 7.106, 18.503], [2.248, 3.607, 22.018], [9.988, 8.86, 23.792], [8.023, 6.642, 16.375], [9.064, 1.551, 15.817], [1.935, 1.853, 23.832], [6.025, 1.809, 19.938], [6.026, 7.111, 23.405], [6.001, 8.801, 19.76], [3.053, 2.785, 14.45], [4.973, 6.86, 19.802], [2.245, 2.034, 18.551], [2.141, 0.169, 14.243], [3.364, 1.856, 22.301], [7.176, 1.863, 23.842], [7.497, 0.113, 22.026], [4.968, 3.663, 19.543], [7.173, 8.862, 23.838], [3.364, 5.358, 22.3], [2.342, 8.532, 18.387], [2.245, 7.106, 22.013], [8.615, 8.862, 22.319], [1.894, 8.653, 16.435], [8.83, 8.957, 20.171], [0.856, 1.767, 20.089], [4.772, 0.109, 21.819], [9.993, 1.853, 23.789], [10.024, 0.1, 21.833], [9.98, 7.184, 19.644], [4.779, 0.063, 19.638], [0.538, 1.08, 17.663], [5.607, 1.635, 15.187], [4.92, 3.582, 15.966], [6.11, 5.701, 16.487], [8.761, 10.204, 15.655], [3.657, 5.337, 20.19], [7.282, 10.17, 14.644], [3.381, 6.663, 14.33], [5.349, 10.11, 15.839], [1.472, 6.317, 14.762], [7.109, 1.884, 13.515], [2.874, 9.556, 11.727], [3.705, 3.297, 17.878], [9.683, 5.724, 16.563], [0.753, 9.131, 19.434], [1.228, 5.21, 16.847], [8.686, 8.626, 16.541], [4.567, 7.875, 15.231], [7.286, 3.953, 14.1], [9.173, 9.089, 12.381], [2.716, 8.172, 13.368]]}, "structure_after_r2SCAN": {"cell_angstrom": [10.5, 10.5, 29.0], "elements": "Si O O O O O Si O O O O O Si Si O Si O O O Si O O O Si O Si Si Si O O Si Si O Si Si Si O O O Si Si O Si O O Si O O O O O Si O Si O O O O Si O Si O Si O O O O O O O O O O O O O O O Hf Hf O O O O O Hf Hf Hf Hf O O O O O O O Hf O Hf Hf O Hf O Hf Hf O O O O O Hf O O O O O O Hf O O O Hf O O Hf Hf O Hf O O Hf O Hf Hf O Hf O O O O O O Hf Hf O O Dy O Ti O O Ti Dy O Dy Dy O O O Dy O O O Dy O", "tags": "110111110011111110000100100001110110001000001000001010101010001011100111111222121221212111212211212222212221112112122112121111122212212211122211111111111111111111111", "positions_angstrom": [[10.275, 0.961, 11.637], [2.572, 5.688, 10.381], [5.498, 1.942, 7.727], [3.77, 5.317, 12.784], [8.746, 0.762, 12.176], [3.536, 8.017, 9.865], [2.555, 6.833, 9.308], [2.746, -0.295, 17.918], [8.62, 5.064, 6.627], [3.021, 6.167, 7.933], [3.146, 0.967, 12.177], [7.442, 5.082, 11.745], [5.145, 8.066, 10.454], [9.674, 1.976, 16.437], [5.668, 6.528, 10.486], [4.591, 6.569, 16.277], [3.165, 3.333, 11.244], [2.45, 4.68, 5.724], [6.457, 4.384, 7.956], [3.416, 8.642, 6.188], [3.221, 0.674, 7.367], [8.058, 5.835, 9.26], [1.993, 8.897, 6.984], [6.089, 3.212, 6.904], [7.507, 6.379, 14.136], [8.752, 9.887, 7.249], [2.376, 6.126, 6.418], [6.188, 8.374, 7.739], [5.011, 3.895, 5.901], [3.933, 1.393, 9.804], [0.158, 5.776, 13.236], [4.105, 2.012, 11.323], [9.232, 0.253, 5.949], [7.301, 6.257, 10.652], [7.784, 4.997, 13.337], [0.744, 7.982, 7.51], [3.233, 3.182, 7.719], [9.786, 8.64, 7.421], [1.117, 7.568, 9.059], [7.53, 5.58, 7.743], [8.826, 3.444, 6.528], [0.48, 1.343, 7.567], [0.002, 1.269, 6.007], [3.533, 9.895, 5.158], [-0.23, 7.331, 12.932], [3.462, 3.5, 6.12], [7.404, 2.807, 6.057], [4.726, 8.61, 7.121], [8.807, 0.345, 8.568], [3.287, 2.171, 5.213], [0.265, 2.928, 15.81], [3.953, 1.818, 8.268], [0.36, 9.917, 11.53], [2.821, 0.724, 5.76], [1.212, 4.943, 12.319], [9.991, 2.781, 5.6], [5.553, 2.057, 11.919], [9.069, 2.975, 8.07], [2.689, 4.781, 11.685], [6.768, 6.92, 7.321], [9.789, 1.638, 8.627], [0.836, 6.633, 6.58], [2.13, 1.347, 13.497], [7.237, 9.408, 7.075], [4.863, 8.971, 11.73], [10.312, 1.737, 10.17], [0.727, 1.731, 12.732], [3.229, 7.18, 5.507], [1.272, 0.677, 5.246], [7.888, 7.661, 11.118], [9.421, 4.788, 13.385], [6.036, 8.76, 9.29], [8.865, 4.946, 19.824], [5.759, 2.947, 17.553], [5.613, -0.195, 17.562], [9.446, 4.97, 23.446], [1.388, 4.976, 23.485], [6.957, 3.228, 21.677], [6.995, 8.588, 18.145], [0.24, -0.28, 23.066], [3.326, 5.351, 15.679], [9.483, 3.22, 21.489], [1.39, 8.469, 23.485], [9.81, 9.541, 14.393], [4.19, 4.982, 23.427], [9.59, -0.135, 19.306], [2.821, 8.474, 21.951], [6.854, 1.473, 18.137], [9.615, 3.131, 19.404], [0.689, 6.428, 18.305], [4.192, 1.481, 23.429], [0.746, 3.491, 18.412], [9.482, 6.722, 21.489], [4.231, 6.726, 21.468], [8.676, 2.619, 17.614], [3.02, 1.51, 19.8], [8.074, 4.978, 21.973], [5.641, 4.918, 19.363], [8.073, 1.478, 21.973], [0.241, 6.722, 23.068], [6.959, 6.73, 21.678], [5.482, -0.27, 23.061], [4.19, 8.479, 23.425], [1.012, 8.538, 14.372], [0.242, 3.221, 23.068], [1.702, -0.278, 21.667], [4.23, 3.225, 21.472], [3.663, 6.91, 17.64], [8.153, -0.21, 17.731], [3.0, 8.419, 19.824], [5.483, 3.229, 23.06], [8.203, 1.495, 19.816], [5.828, 7.775, 16.622], [6.63, 4.979, 23.49], [7.74, 6.713, 18.256], [1.705, 3.225, 21.67], [9.446, 8.478, 23.445], [7.646, 6.244, 16.158], [8.566, 1.294, 15.441], [1.392, 1.471, 23.485], [5.51, 1.409, 19.604], [5.483, 6.729, 23.057], [5.49, 8.426, 19.436], [2.815, 2.424, 14.418], [4.513, 6.461, 19.49], [1.748, 1.642, 18.198], [2.086, -0.243, 14.001], [2.822, 1.474, 21.953], [6.633, 1.481, 23.495], [6.955, -0.269, 21.679], [4.439, 3.284, 19.244], [6.63, 8.481, 23.491], [2.821, 4.977, 21.953], [1.856, 8.136, 18.128], [1.702, 6.725, 21.666], [8.073, 8.48, 21.972], [1.535, 8.28, 16.179], [8.312, 8.608, 19.822], [0.338, 1.368, 19.724], [4.23, -0.272, 21.472], [9.45, 1.471, 23.442], [9.481, -0.282, 21.486], [9.463, 6.794, 19.3], [4.261, -0.308, 19.307], [0.017, 0.762, 17.244], [5.408, 1.302, 15.009], [4.549, 3.256, 15.704], [5.708, 5.359, 16.227], [8.485, 9.857, 15.572], [3.147, 4.965, 19.824], [7.106, 9.767, 14.399], [3.02, 6.304, 14.084], [5.076, 9.727, 15.423], [1.093, 6.084, 14.584], [7.005, 1.655, 13.503], [2.686, 9.363, 11.636], [3.213, 2.919, 17.545], [9.309, 5.36, 16.415], [0.21, 8.764, 19.06], [0.886, 4.854, 16.613], [8.35, 8.21, 16.327], [4.166, 7.524, 14.943], [7.06, 3.734, 14.022], [8.83, 8.967, 12.395], [2.387, 7.775, 13.042]]}, "notes_on_the_results": {"known_limit": "Where our DFT code holds a lanthanide's 4f shell in the core, it uses pslibrary's PAW files with an added f projector. That projector was set by agreement with VASP, so a repeat in VASP isn't wholly independent. "}, "run_times": ["melt and quench of 2 cells with the learned potential PET-MAD, 64 runs (165 atoms): 1,990 to 5,839 s each on 4 vCPUs (AMD EPYC, Intel Xeon).", "r²SCAN relaxation in our DFT code, 128 runs (165 atoms): 114 to 1,464 s each on 16 vCPUs (AMD EPYC, Intel Xeon).", "HSE06 single point in our DFT code, 4 runs (165 atoms): 517 to 882 s each on 16 vCPUs (AMD EPYC)."]}